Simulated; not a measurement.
{"formula": "Cs2CrTiS4", "space_group": "Fddd", "property": "relaxed structure and formation energy", "method": {"name": "r²SCAN+rVV10", "program": "dft"}, "notes": ["A learned potential took the relaxation's first steps, and DFT finished it. No distortion of lower symmetry was looked for, except any that an order of spins or orbitals brings, so the crystal may be unstable against one.", "The hull is built from a list of measured and predicted phases of these elements, in the same method. Most of those were relaxed by a learned potential and then loosely by DFT, which in a few left the potential's cell as it was.", "In our tests the cohesive energies of 22 transition metals missed by 0.4 eV per atom on average, and a compound carries its elements' errors in proportion.", "Our list of phases has no other structure of this formula, so none was compared.", "Without a U, the gap in r²SCAN+rVV10 of a compound with moments on an open d shell can be several times too narrow.", "r²SCAN+rVV10 can choose the wrong magnetic order, or give one to a crystal that really has none."], "caution": "Some of these results are doubtful; see the notes after them.", "structure": {"origin_choice": 2, "cell": {"a": 5.883, "b": 14.037, "c": 23.831}, "sites": [["Cs", "16g", 0.125, 0.125, 0.3], ["Cr", "8a", 0.125, 0.125, 0.125], ["Ti", "8b", 0.125, 0.125, 0.625], ["S", "32h", 0.1182, 0.2785, 0.8268]], "relaxed_in": "r²SCAN+rVV10", "before_relaxation": {"source": "a calculated one from the Alexandria database", "space_group": "Fddd", "origin_choice": 2, "cell": {"a": 5.909, "b": 14.449, "c": 24.586}, "sites": [["Cs", "16g", 0.125, 0.125, 0.3007], ["Cr", "8a", 0.125, 0.125, 0.125], ["Ti", "8b", 0.125, 0.125, 0.625], ["S", "32h", 0.1216, 0.2822, 0.8275]]}}, "values": {"formation_energy_eV_per_atom": -1.422, "energy_above_hull_meV_per_atom": 58, "cohesive_energy_eV_per_atom": 4.24, "band_gap_eV": 0.32, "gap_is_direct": false, "least_direct_gap_eV": 0.43, "density_g_per_cm3": 3.33, "volume_Å3_per_atom": 30.75, "magnetic_order": "ferromagnetic", "kind_of_order_is_decided_in_this_method": false, "net_moment_μB_per_formula_unit": 4.0, "dimensions_of_bonding": 3, "is_polar": false, "nearest_neighbours_Å": {"Ti–S": 2.28, "Cr–S": 2.33, "Cs–S": 3.64}, "neighbours": {"Cs": "8 S (4 at 3.64, 2 at 3.67 and 2 at 3.73 Å)", "Cr": "4 S at 2.33 Å and 2 Ti at 2.94 Å [CrS₄ tetrahedron, angles 99 to 121°]", "Ti": "4 S at 2.28 Å and 2 Cr at 2.94 Å [TiS₄ tetrahedron, angles 102 to 120°]", "S": "1 Ti at 2.28 Å, 1 Cr at 2.33 Å (Ti–S–Cr 79°) and 4 Cs (2 at 3.64, 1 at 3.67 and 1 at 3.73 Å)"}, "lowest_mixture_of_other_formulas": [{"formula": "Cs2TiS3", "space_group": "Cmcm", "share_of_atoms": 0.614, "formation_energy_eV_per_atom": -1.66, "structure_is_from": "the Materials Project"}, {"formula": "CsCr3S5", "space_group": "C2/m", "share_of_atoms": 0.171, "formation_energy_eV_per_atom": -1.2, "structure_is_by_analogy": true}, {"formula": "CsCr3S3", "space_group": "P6_3/m", "share_of_atoms": 0.159, "formation_energy_eV_per_atom": -1.005, "structure_is_by_analogy": true}, {"formula": "CsTi6S8", "space_group": "P-3", "share_of_atoms": 0.057, "formation_energy_eV_per_atom": -1.718, "structure_is_by_analogy": true}], "energy_above_that_mixture_meV_per_atom": 58}, "notes_on_the_results": {"notes": ["Through its 4 S, Cr shares edges with 2 Ti. Through its 4 S, Ti shares edges with 2 Cr. That count leaves out Cs.", "The formation energy is relative to bcc Cs, antiferromagnetic bcc Cr, ω-Ti (lower in r²SCAN+rVV10 than its usual form) and orthorhombic S₈.", "The magnetic order is undecided, since the lowest states are too close to rank with confidence.", "The gap depends on the order: in r²SCAN+rVV10 and on the same k-points, another state, with opposed spins and no net moment, has a gap that is 0.11 eV wider.", "The band gap is indirect, from the zone-boundary point k = (0.5, 0.5, 0.5) to Γ. Both edges of the gap belong to the majority spin. The least direct gap within one spin lies at Γ. Here k is in the reciprocal axes of the conventional cell."], "on_the_method": {"known_error": "On compounds with a large volume per atom in our tests, it missed measured formation enthalpies by 0.06 eV per atom and volumes by 1.7% on average. Its competing phases and elements may have used any of our builds. Put on one zero, their energies agreed within 0.13 meV per atom in nine of ten, but about one magnetic run in fifty ended in another state."}}, "run_times": {"relaxation_and_ground_state": ["The learned potential PET-OMat, first guess at the structure, which DFT may not use (16 atoms): 7 s on 4 vCPUs (AMD EPYC).", "r²SCAN+rVV10 single point (16 atoms, 20 k-points, spin-polarised): 27 s on 4 vCPUs (Intel Xeon).", "r²SCAN+rVV10 single point, 9 runs (spin-polarised): from 8 s (16 atoms, 120 k-points) to 33 s (32 atoms, 20 k-points, light settings) on 16 vCPUs, summing to 2.9 min.", "r²SCAN+rVV10 relaxation (16 atoms, 40 k-points, spin-polarised, 5 steps): 11 s on 16 vCPUs (AMD EPYC).", "r²SCAN+rVV10 single point (16 atoms, 45 k-points, spin-polarised, light settings): 20 s on 16 vCPUs (Intel Xeon).", "r²SCAN+rVV10 single point with band energies, 3 runs (16 atoms, 80 k-points, spin-polarised): from 9 s (bands at 10 k-points) to 32 s (bands at 35 k-points) on 16 vCPUs, summing to 57 s.", "Together these used 72 vCPU-minutes."]}}